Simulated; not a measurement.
{"formula": "La3Pd5", "space_group": "Cmcm", "property": "plasma frequency and Fermi velocity", "method": {"name": "r²SCAN", "program": "The DFT code and BoltzTraP2 26.3.1", "known_error": "In our tests on 28 metals, its plasma frequencies missed the measured ones by 13% in the median and were mostly too high, most of all in the magnets Fe and FeSn, at 1.7 and 2.6 times the measured."}, "notes": ["BoltzTraP2 interpolated the bands from 724 irreducible k-points. The sums over the Fermi surface are at 300 K, without spin–orbit coupling. The plasma frequency is Drude's, unscreened. All electrons are taken to have one mean free path λ, which isn't calculated. Correlations that make electrons heavier are left out."], "caution": "The crystal's structure or ground state is in some doubt; see the notes after the results.", "structure": {"cell": {"a": 9.429, "b": 7.399, "c": 10.145}, "sites": [["La", "4c", 0, 0.1331, 0.25], ["La", "8e", 0.3005, 0, 0], ["Pd", "4c", 0, 0.5428, 0.25], ["Pd", "8f", 0, 0.1782, 0.5549], ["Pd", "8g", 0.2204, 0.7906, 0.25]], "relaxed_in": "r²SCAN", "starting_structure": "a calculated one from the Alexandria database"}, "values": {"plasma_frequency_eV": 2.82, "rms_fermi_velocity_1e5_m_per_s": 3.86, "resistivity_times_mean_free_path_1e-16_ohm_m2": 25.4, "lowest_plasma_frequency_eV": 2.75, "highest_plasma_frequency_eV": 2.86, "resistivity_times_mean_free_path_along_best_axis_1e-16_ohm_m2": 24.5, "resistivity_times_mean_free_path_along_worst_axis_1e-16_ohm_m2": 26.1}, "ground_state": {"method": "r²SCAN", "program": "dft", "energy_above_hull_meV_per_atom": 40, "magnetic_order": "none"}, "notes_on_the_results": {"notes": ["The plasma frequency is 2.86 eV along a, 2.84 along b and 2.75 along c, with a root mean square of 2.82. On their own k-mesh, these sums have 0.45 states per eV and atom at the Fermi level.", "The resistivity times λ is 24.5 × 10⁻¹⁶ Ω m² along b, 25.7 along a and 26.1 along c, with a harmonic mean of 25.4.", "The remaining notes are on the crystal's structure and ground state.", "The crystal lies 40 meV per atom above another structure of this formula, one built by analogy with a form of La₃Ge₅, in space group Fdd2."]}, "run_times": {"this_property": ["r²SCAN single point with band energies, 8 runs (16 atoms, 144 k-points): from 10 s (bands at 52 k-points) to 93 s (bands at 362 k-points) on 16 vCPUs, summing to 5.0 min.", "BoltzTraP2, band interpolation and Boltzmann transport, 4 runs (16 atoms): from 2 s (7 bands, 52 irreducible k-points) to 4 s (8 bands, 724 irreducible k-points) on 4 vCPUs (AMD EPYC), summing to 11 s.", "Together these used 82 vCPU-minutes."]}}